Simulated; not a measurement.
{"subject": "Segregation of B as an interstitial to the Σ11 (113)[1-10] symmetric tilt boundary of NiSi2 (fluorite)", "series": ["Guests as interstitials at the Σ11 (113)[1-10] symmetric tilt boundary of NiSi2 (fluorite), in which the guest changes", "B as an interstitial at the grain boundaries of NiSi2 (fluorite), in which the boundary changes"], "method": "Plane-wave PAW r²SCAN, at a cutoff of 480 eV, with no spin–orbit coupling, zero-point energy or entropy. The periodic cell has 126 sites and one guest for every 0.72 nm² of the boundary, 8.5 Å from its images. Its size is fixed, and its second boundary, whose atoms are held, is 11.7 Å away. The learned potential PET-MAD proposed forms at the boundary from 62 starts, and from more in a second search. r²SCAN relaxed 7 of those forms, mostly the likeliest to be lowest. The perfect crystal, in a cell of 96 sites, was searched likewise. The potential also started the guest on the host's sites, with that atom pushed into a hole or onto the face, and in further holes. Forms that DFT found lower from those are included. Throughout, the perfect crystal included, the guest is an added atom. It may prefer another sort of site, which isn't compared here. A guest beside a vacancy wasn't tried, and a large one may lie lower there. Relaxations ran to 0.015 eV/Å, looser than the program's default, on 5 k-points with a Gaussian smearing of 0.25 eV. Each energy is a single point on 35 k-points, at a smearing of 0.15 eV, with a search for lower electronic states, extrapolated to no smearing. In those the program solves a few k-points and interpolates to the rest, which isn't its default, and the search's trials take a coarser mesh. The other cells' meshes are about as dense. The other methods are such single points on r²SCAN's lowest structures, scaled to their own volume of NiSi2: PBEsol (360 eV, lengths × 1.0007) and RPBE (360 eV, lengths × 1.0174). Neighbours are an element's atoms up to 1.25 times as far as its nearest. A Bader charge is left out where the program warned that the basins are ill-defined. A segregation energy is a form's energy less that of the guest's lowest form in the perfect crystal, so a negative one means that the boundary binds it. Whether the guest would dissolve or precipitate isn't tested.", "known_errors": "In our tests on 6 cases in conducting compounds, twice the area moved the lowest segregation energy by 0.03 eV on average (3% of the mean size, and at most 0.05 eV), and the change in the work of separation by 0.02 eV on average (2% of the mean size, and at most 0.03 eV). Harder searches on other potentials found a form over 0.05 eV lower, in the bulk or at the boundary, in 1 of 20 random cases, and on the faces in 1 of 20. The wider cells were of NiAl, RuAl and TiN, the searches were in those, ZrN and TaN, and neither had a silicide or an antisite. An added guest in a conducting compound has many forms. ", "lab_check": "Too few measurements could be compared to pass or fail our segregation energies in conducting compounds. Against the only one, a loosely measured free energy in NiAl, r²SCAN bound the guest too strongly, by 438% of the measured size.", "clean_boundary": {"method": "r²SCAN", "crystal": "fluorite", "sigma": 11, "disorientation_deg": 50.48, "energy_J_m2": 0.734, "excess_volume_A": 0.31, "work_of_separation_J_m2": 2.15, "roomiest_hole_radius_A": 2.31, "roomiest_hole_radius_in_the_bulk_A": 2.33, "repeat_in_coincidence_cells": 1, "found_by": "A search of 2,707 trials on interatomic potentials, ranked by the learned PET-MAD, varied the grains' slide, the boundary's number of atoms and its repeat, at the crystal's composition. r²SCAN relaxed the lowest candidates, and this is the lowest of those that ended soundly, or the simplest that ties with it."}, "doubts": ["Some of these results are doubtful; see the notes after them."], "in_the_perfect_crystal": [{"form": "interstitial", "r²SCAN": {"nearest_site_of_the_clean_cell_A": 0.77, "guest_to_neighbours_A": {"Ni": [1.9], "Si": [2.05, 2.06, 2.06, 2.06]}, "guest_Voronoi_volume_A3": 10.6, "largest_move_of_the_host_A": 1.13, "guest_Bader_charge_e": -1.67}}, {"form": "interstitial", "r²SCAN": {"nearest_site_of_the_clean_cell_A": 1.32, "guest_to_neighbours_A": {"Ni": [1.89], "Si": [1.92, 1.92, 2.08, 2.09]}, "guest_Voronoi_volume_A3": 10.3, "largest_move_of_the_host_A": 0.58, "guest_Bader_charge_e": -2.0, "above_the_lowest_eV": 0.1}}], "at_the_boundary": [{"form": "interstitial, 1.2 Å from the plane", "such_places_per_nm2": 8.31, "r²SCAN": {"nearest_site_of_the_clean_cell_A": 1.33, "guest_to_neighbours_A": {"Si": [1.96, 2.27, 2.38, 2.43], "Ni": [2.11, 2.15, 2.34]}, "guest_Voronoi_volume_A3": 11.9, "largest_move_of_the_host_A": 1.27, "guest_Bader_charge_e": -0.84, "segregation_energy_eV": -3.27}}, {"form": "interstitial, on the plane", "such_places_per_nm2": 4.16, "r²SCAN": {"nearest_site_of_the_clean_cell_A": 1.64, "guest_to_neighbours_A": {"Si": [1.93, 2.18, 2.21, 2.23], "Ni": [2.1, 2.13]}, "guest_Voronoi_volume_A3": 10.7, "largest_move_of_the_host_A": 1.24, "guest_Bader_charge_e": -1.08, "segregation_energy_eV": -3.09}}, {"form": "interstitial, 0.9 Å from the plane", "such_places_per_nm2": 8.31, "r²SCAN": {"nearest_site_of_the_clean_cell_A": 1.24, "guest_to_neighbours_A": {"Si": [1.96, 1.98, 2.23, 2.31], "Ni": [2.04, 2.3]}, "guest_Voronoi_volume_A3": 11.2, "largest_move_of_the_host_A": 0.94, "guest_Bader_charge_e": -1.4, "segregation_energy_eV": -3.01}}, {"form": "interstitial, on the plane", "such_places_per_nm2": 4.16, "r²SCAN": {"nearest_site_of_the_clean_cell_A": 1.88, "guest_to_neighbours_A": {"Si": [2.01, 2.01, 2.01], "Ni": [2.09, 2.1]}, "guest_Voronoi_volume_A3": 10.6, "largest_move_of_the_host_A": 0.33, "guest_Bader_charge_e": -1.63, "segregation_energy_eV": -1.89}}, {"form": "interstitial, 1.1 Å from the plane", "such_places_per_nm2": 8.31, "r²SCAN": {"nearest_site_of_the_clean_cell_A": 1.42, "guest_to_neighbours_A": {"Si": [1.9, 1.98, 1.99], "Ni": [2.03, 2.36]}, "guest_Voronoi_volume_A3": 11.3, "largest_move_of_the_host_A": 0.54, "segregation_energy_eV": -1.75}}], "lowest_form": {"segregation_energy_eV": {"r²SCAN": -3.27, "PBEsol": -3.16, "RPBE": -2.65}, "agreement": "The methods agree on the sign. In r²SCAN, PBEsol and RPBE the boundary binds the guest. They span 0.62 eV, or 19% of the largest."}, "cohesion": {"method": "The cell is parted at the weakest cut that was found for the clean boundary (others may be as weak) by 13 Å of vacuum, with a dipole correction, and relaxed. The change in the work of separation is the guest's energy on the faces less that in its lowest form at the boundary (Rice and Wang's measure), so a positive one strengthens it and a negative one embrittles it. This is ideal brittle parting, with no plasticity, and it matters only as far as the guest gathers there. r²SCAN relaxed 4 of the potential's forms on the faces.", "lab_check": "Too few measurements could be compared to pass or fail our changes to cohesion in conducting compounds. r²SCAN had the right sign for 0 of 2 guests that mechanical tests find to strengthen NiAl's boundaries, or for 2 of 2 with the guest left where the cut finds it. No other compound was checked.", "with_the_guest_in_its_lowest_form_on_or_just_under_either_face": {"form": "added, in the outermost plane of a face that ends in Ni and Si", "r²SCAN": {"guest_to_neighbours_A": {"Ni": [2.0, 2.0], "Si": [2.02, 2.03, 2.11]}, "largest_move_of_the_host_A": 0.54, "guest_Bader_charge_e": -1.27, "change_in_work_function_eV": -0.12, "segregation_energy_eV": -3.03}, "change_in_work_of_separation_eV_per_guest": {"r²SCAN": 0.24, "PBEsol": 0.27, "RPBE": 0.17}, "at_this_coverage": {"r²SCAN": {"J_m2": 0.05, "percent_of_the_clean_work": 2.5}}, "agreement": "The methods agree on the sign. In r²SCAN, PBEsol and RPBE it raises the work of separation of the boundary. They span 0.10 eV, or 37% of the largest."}, "with_the_guest_left_where_that_cut_finds_it": "the same form"}, "structure": {"about": "The lowest form at the boundary, relaxed in r²SCAN, in Å, from the guest outwards. The boundary is normal to z.", "cell": [[5.713, -6.316, 0.0], [5.713, 6.316, 0.0], [0.0, 0.0, 23.364]], "atoms": "B 0.00 0.00 0.00; Si 0.02 0.26 1.94; Ni 1.81 0.69 -0.85; Ni -1.90 0.68 -0.76; Si -0.04 1.25 -1.90; Ni 0.08 -2.03 1.16; Si -1.76 -1.59 -0.17; Si 1.93 -1.47 -0.17; Si 2.38 1.64 1.15; Si -1.90 -0.50 -2.73; Si -2.54 1.86 1.22; Si 1.93 -0.49 -2.75; Si 0.06 -3.28 -0.90; Si -1.88 -1.50 2.50; Si 1.97 -1.44 2.52; Si 1.92 2.98 -0.94; Si -1.90 3.05 -0.87; Ni -1.83 0.81 3.11; Ni 1.82 0.78 3.18; Si -3.73 -0.09 0.40; Ni -0.01 0.07 -3.95; Ni -1.86 -2.76 -2.15; Ni 1.93 -2.75 -2.17; Si 0.03 -2.20 -3.40; Ni -0.01 3.58 -2.16; Si 3.82 1.20 -1.84; Si -3.80 1.23 -1.93; Ni -3.70 -2.22 1.14; Ni 3.82 -2.00 1.18; Si -0.01 1.37 4.32; Si 4.36 0.32 1.21; Si 0.01 -3.18 3.27; Si 0.76 -4.42 1.22; Si 0.01 4.67 -0.12; Si 0.01 2.39 -4.19; Si 1.94 3.09 3.27; Si -1.86 3.16 3.28; Si -1.91 -0.39 5.05; Si 0.09 4.80 2.50; Si 1.92 -0.41 5.08; Ni -3.81 0.05 -3.95; Ni 3.83 0.07 -3.96; Si 1.91 0.64 -5.15; Si -1.91 0.64 -5.16; Ni -1.88 -2.66 4.52; Ni 1.92 -2.67 4.52; Si 1.92 4.11 -3.38; Si -1.89 4.13 -3.40; Ni 0.05 -5.64 -0.70; Si -3.80 1.29 4.21; Si 3.81 1.29 4.21; Ni 0.03 3.68 4.54; Si -1.88 -3.94 -4.17; Si 0.00 -1.11 -5.94; Si 1.92 -3.94 -4.20; Si 0.02 -2.12 5.75; Ni -0.01 -5.52 3.07; Ni 0.00 0.14 6.32; Ni 0.02 -3.36 -5.37; Ni 1.92 2.95 -5.35; Ni -1.89 2.95 -5.37; Si -0.01 5.84 -2.68; Si 0.02 2.46 6.56; Si -3.81 -1.11 -5.94; Si 3.81 -1.11 -5.94; Si -3.78 -2.12 5.76; Ni -3.80 0.13 6.31; Si -1.89 4.20 5.75; Ni 3.82 0.14 6.31; Ni 1.90 -0.55 -7.15; Ni -1.91 -0.56 -7.16; Si -1.89 -2.83 -6.64; Si 1.92 -2.82 -6.65; Si 0.02 3.49 -6.65; Si 0.00 -5.67 -5.16; Si 1.91 0.69 7.51; Si -1.91 0.69 7.51; Si 0.01 5.95 5.03; Si -1.88 -3.87 6.52; Si 1.92 -3.88 6.52; Si -1.86 1.80 -7.46; Si 1.95 1.80 -7.44; Si 0.00 -1.07 8.29; Ni 0.02 -3.32 7.71; Si -0.03 -0.01 -8.42; Ni -1.89 3.01 7.71; Ni 1.93 3.00 7.72; Si 0.04 -4.52 -7.45; Ni 0.07 2.33 -8.57; Si -3.80 -1.07 8.28; Si 3.81 -1.06 8.28; Ni 0.00 5.76 -7.16; Si 3.78 -0.01 -8.42; Si -3.83 -0.01 -8.42; Si 0.01 -5.63 7.50; Si 1.78 -1.72 -9.18; Si -2.03 -1.72 -9.18; Si -1.89 -2.80 9.00; Si 1.92 -2.80 9.00; Ni -1.83 -3.98 -8.57; Ni 1.98 -3.98 -8.57; Si 0.02 3.52 9.00; Ni 1.90 -0.53 9.51; Ni -1.91 -0.53 9.51; Si -1.86 1.83 9.79; Si 1.95 1.83 9.79; Si -0.12 4.60 -9.18; Ni -0.14 -1.13 -10.51; Si -0.60 1.32 -10.51; Si -0.02 0.00 10.77; Si 0.04 -4.49 9.79; Si 1.34 2.82 -10.51; Si 3.21 1.32 -10.51; Si -0.56 -3.49 -10.51; Ni 0.00 5.79 9.50; Ni 0.07 2.33 10.91; Si -2.47 2.82 -10.51; Ni 3.66 -1.13 -10.51; Ni -3.95 -1.13 -10.51; Si 3.78 0.00 10.77; Si -3.83 0.00 10.77; Si -4.41 1.32 -10.51; Ni -1.83 -3.98 10.91; Ni 1.98 -3.98 10.91; Si 1.78 -1.72 11.52; Si -2.03 -1.72 11.52; Si -0.12 4.60 11.52"}, "notes_on_the_results": {"doubts": ["A form that counts at the boundary moves three or more of the host's atoms by over 0.6 Å in this narrow cell, so its energy may depend on the coverage. "]}, "run_times": ["relaxations with the learned potential PET-MAD, which propose the guest's sites, 4 runs (96 to 126 atoms): 139 to 602 s each on 16 vCPUs (AMD EPYC, Intel Xeon).", "r²SCAN relaxation, 36 runs (96 to 127 atoms): 52 to 831 s each on 8 vCPUs (AMD EPYC, Intel Xeon).", "r²SCAN single point, with a search for lower electronic states, in the DFT code, 3 runs (96 to 97 atoms): 416 to 575 s each on 8 vCPUs (AMD EPYC, Intel Xeon).", "PBEsol stresses of the perfect crystal, for its lattice, in the DFT code (3 atoms): 6 s on 16 vCPUs (AMD EPYC).", "PBEsol single point, with a search for lower electronic states, in the DFT code, 3 runs (96 to 126 atoms): 155 to 369 s each on 8 vCPUs (AMD EPYC, Intel Xeon).", "RPBE stresses of the perfect crystal, for its lattice, in the DFT code (3 atoms): 6 s on 16 vCPUs (AMD EPYC).", "RPBE single point, with a search for lower electronic states, in the DFT code, 3 runs (96 to 126 atoms): 210 to 356 s each on 8 vCPUs (AMD EPYC, Intel Xeon).", "r²SCAN single point, with a search for lower electronic states, in the DFT code, 5 runs (126 to 127 atoms): 27 to 53 s each on one H200.", "r²SCAN single point, with a search for lower electronic states, in the DFT code, 3 runs (126 to 127 atoms): 39 to 47 s each on one H100.", "PBEsol single point, with a search for lower electronic states, in the DFT code, 3 runs (126 to 127 atoms): 18 to 24 s each on one H100.", "RPBE single point, with a search for lower electronic states, in the DFT code, 3 runs (126 to 127 atoms): 16 to 25 s each on one H100."]}